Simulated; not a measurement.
{"material": "amorphous SiO₂/largely crystalline HfO₂ with an oxide layer of 50% Sn and 50% Ti, at 10.9×10¹⁴ cations/cm²", "family": "thinner and thicker dipole layers between amorphous silica and largely crystalline hafnia", "design": {"dopant": "Ti", "codopant": "Sn", "share": 50, "cations": 12}, "added_cations_1e14_per_cm2": {"Sn": 5.44, "Ti": 5.44}, "method": "Learned potentials made this structure. NEP89 quenched the two films, and PET-MAD relaxed them, and then, with every mass set to 25 u, melted the middle of the stack at 5000 K, held it at 3200 K for 4.5 ps, cooled it to 1400 K in 9 ps and then to 100 K, and relaxed it. r²SCAN at 500 eV (PAW, Γ point, dipole correction) then relaxed it for up to 12 steps, towards 0.12 eV/Å. Atoms tagged 0 stayed where the potentials put them, and those tagged 2 moved as one body. The undoped stacks' and crystalline oxides' values were calculated beforehand in the DFT code, with the same PAW files. A threshold shift is the vacuum step of a blank, which is the same stack with a layer of HfO₂, less this stack's. The blank's layer has as many cations as this one. What HSE06 adds to the blank is taken from a blank with eight. No cell was tested for whether bonds still join the silica to the hafnia.", "check_against_measurements": "At this dose the method failed its check. With La, Al and Y, mean shifts from the blank were 0.37 V off, where predicting no shift gives 0.29, though the three came out in the measured order. From the stack with no layer, which wasn't the check's zero, they were 0.20 V off. The measured values were interpolated or scaled from other doses, and the other elements and quantities are unchecked at this one. No measured shift was compared for Sn. Measured with Ti alone, in other stacks: about +0.25 V for 1 nm of its oxide (Maeng et al., Applied Physics Letters 96, 082905, 2010).", "limits": "There is no silicon channel, gate metal or fixed charge, and the layer was put at the interface by hand. The potentials have no explicit long-range electrostatics. PET-MAD's energies favour large dipoles more than r²SCAN's do, so it probably exaggerates differences between layers. The slab's free faces can set its gap. The melt's height is fixed by an assumed volume for each oxide, which the added thickness mostly repeats.", "note": "This is one small glass. Its step scatters from glass to glass by 0.6 to 1.2 V, depending on the layer, so only the mean of many is a prediction. A state's shares are as the DFT code divides it among the atoms, and another division would give other shares.", "zero_of_the_shifts": "The blank only adds HfO₂ to HfO₂, which should shift nothing, yet its vacuum step lies 0.41 ± 0.05 V from that of the stack with no layer, for an unknown cause. So the zero of these shifts is unsure by about that much, and those from the blank were mostly more negative than the measured ones. This layer's mean shift is negative from the blank and positive from the stack with no layer, so the calculation doesn't show which way it moves a threshold.", "threshold_shift_of_all_cells_V": {"mean": -0.137, "standard_error": 0.065, "cells": 120, "mean_from_the_stack_with_no_layer": 0.294}, "r2SCAN": {"vacuum_step_hafnia_less_silica_eV": -2.12, "slab_gap_eV": 3.337, "highest_filled_state_shares": {"O": 0.96, "Si": 0.03, "Hf": 0.0, "Sn": 0.0, "Ti": 0.01}, "lowest_empty_state_shares": {"O": 0.24, "Si": 0.01, "Hf": 0.01, "Sn": 0.05, "Ti": 0.68}, "threshold_shift_V": 0.144, "largest_force_left_eV_per_angstrom": 0.109, "dopants": {"Sn": {"effective_coordination_number": 4.96, "oxygen_bond_angstrom": 2.024, "share_of_its_oxygens_on_Si": 0.27, "share_of_its_oxygens_on_Hf": 0.6}, "Ti": {"effective_coordination_number": 4.37, "oxygen_bond_angstrom": 1.869, "share_of_its_oxygens_on_Si": 0.52, "share_of_its_oxygens_on_Hf": 0.4}}, "Si_O_Si_bridges": 36, "oxygens_on_one_Si": 24, "O_O_bonds": 0}, "structure_from_the_learned_potentials": {"cell_angstrom": [10.5, 10.5, 31.0], "elements": "O O Si O Si O O O O O Si Si O O O O O O O Si O O Si O O O O O Si O O O O Si O Si O Si O O Si O O O Si O O O Si O Si Si Si Si Si O O O O O O O O O Si Si Si Si O Si O Si Hf O O O Hf Hf O O O O O O Hf Hf O O O O O O O O O O O O O O O Hf Hf O O Hf Hf O O Hf Hf O O O Hf O O Hf Hf Hf O Hf O O O O O Hf O O Hf Hf O Hf O O O O Hf Hf O O Hf Hf O O O Sn Sn O O O O O Ti Sn Ti O O Ti O O O O Ti O O Sn O O O O O Ti Sn O Sn O Ti O", "tags": "000100110111100000111011001101010000010101100100101111111100111110000000112212212121222121111221222222112111122221221122112121122211211112121112111111111111111111111111111111111111", "positions_angstrom": [[3.497, 2.172, 6.507], [4.709, 10.22, 8.834], [0.591, 2.062, 8.869], [7.429, 2.586, 9.541], [2.102, 1.363, 6.517], [1.678, 7.81, 5.409], [0.836, 2.049, 10.462], [3.246, 1.124, 10.598], [9.574, 1.588, 8.525], [8.426, 0.493, 10.784], [6.972, 4.058, 9.999], [7.997, 6.599, 16.142], [5.798, 4.22, 11.12], [1.025, 2.388, 5.852], [9.637, 4.157, 6.6], [4.038, 8.484, 6.061], [7.383, 0.137, 8.476], [5.687, 0.768, 6.667], [4.944, 7.483, 10.961], [5.257, 4.278, 12.666], [7.363, 6.33, 12.629], [10.448, 8.305, 9.142], [4.635, 1.01, 9.827], [8.283, 4.651, 10.749], [1.365, 6.654, 7.79], [8.922, 6.267, 8.221], [8.757, 7.193, 10.739], [2.386, 7.934, 10.053], [2.509, 8.99, 6.167], [0.679, 9.814, 14.62], [2.26, 10.498, 5.642], [5.594, 8.146, 14.078], [4.19, 7.248, 8.438], [8.236, 1.189, 9.344], [9.948, 6.637, 5.874], [6.011, 10.142, 7.808], [7.526, 5.428, 6.18], [3.735, 6.994, 10.008], [5.747, 3.474, 6.582], [1.559, 4.306, 13.438], [4.978, 2.168, 7.122], [8.999, 6.142, 14.961], [0.352, 5.853, 10.088], [4.911, 2.234, 8.765], [9.001, 5.64, 6.729], [3.864, 3.454, 12.609], [5.216, 6.1, 6.542], [1.629, 1.094, 8.066], [1.833, 1.135, 11.366], [0.963, 3.523, 8.229], [2.654, 3.027, 13.576], [9.732, 6.876, 9.491], [4.57, 9.292, 14.719], [7.216, 2.267, 17.568], [8.624, 5.898, 11.722], [4.89, 5.757, 13.34], [6.249, 3.584, 13.714], [3.505, 9.57, 13.554], [6.573, 4.87, 8.635], [2.074, 9.091, 7.72], [3.148, 5.601, 10.66], [5.787, 0.856, 10.933], [6.121, 5.027, 19.69], [5.251, 0.176, 15.185], [7.091, 0.25, 11.696], [6.244, 4.941, 7.028], [4.938, 7.596, 7.07], [1.471, 7.997, 8.715], [6.199, 8.6, 7.342], [1.042, 6.544, 6.191], [1.518, 5.007, 5.907], [0.704, 3.779, 6.627], [9.911, 4.244, 17.976], [4.778, 2.741, 21.143], [6.364, 6.492, 23.775], [9.864, 3.969, 23.586], [2.866, 9.31, 21.45], [8.113, 5.377, 24.068], [8.109, 9.256, 25.521], [6.577, 2.526, 19.048], [6.363, 3.968, 23.584], [4.283, 7.572, 18.605], [2.863, 6.491, 23.777], [4.682, 5.203, 21.924], [4.612, 5.378, 24.067], [1.112, 0.129, 24.053], [8.116, 6.817, 25.588], [6.228, 0.298, 20.168], [9.862, 1.248, 23.767], [1.118, 10.403, 21.91], [7.973, 2.524, 21.496], [0.872, 2.71, 21.288], [10.006, 5.051, 19.951], [4.61, 9.257, 25.525], [4.613, 6.816, 25.591], [2.774, 1.851, 20.105], [6.36, 9.22, 23.572], [4.611, 4.003, 25.537], [9.863, 6.494, 23.766], [4.611, 1.561, 25.582], [9.863, 9.223, 23.57], [6.364, 7.966, 25.158], [4.873, 6.384, 15.298], [4.476, 10.457, 21.979], [2.863, 9.218, 23.571], [6.375, 4.015, 21.382], [10.132, 9.17, 21.372], [9.495, 2.573, 19.395], [6.199, 2.198, 16.303], [1.112, 5.377, 24.066], [9.863, 7.965, 25.153], [1.114, 4.003, 25.538], [1.112, 1.56, 25.584], [7.578, 8.177, 16.216], [2.863, 7.966, 25.158], [2.862, 1.244, 23.766], [2.878, 4.954, 19.858], [8.113, 1.081, 20.095], [9.863, 2.71, 25.166], [6.362, 2.71, 25.164], [1.184, 3.302, 18.302], [0.845, 1.547, 19.407], [8.111, 4.003, 25.54], [10.213, 7.795, 19.783], [2.861, 3.967, 23.582], [1.714, 8.548, 17.267], [4.675, 0.195, 17.941], [4.611, 0.128, 24.052], [1.108, 6.816, 25.588], [6.362, 1.244, 23.77], [1.118, 6.223, 20.354], [2.832, 3.575, 21.43], [8.112, 1.561, 25.586], [2.774, 4.411, 17.832], [1.37, 7.86, 21.545], [1.255, 5.098, 21.975], [3.942, 2.741, 17.783], [1.111, 9.256, 25.524], [7.472, 2.268, 14.52], [8.112, 0.131, 24.052], [3.544, 5.365, 16.294], [8.116, 5.059, 21.98], [6.179, 9.306, 21.495], [2.862, 2.71, 25.162], [9.974, 5.54, 12.576], [6.568, 5.839, 16.096], [9.824, 9.23, 16.985], [1.667, 9.095, 13.105], [5.189, 6.642, 20.184], [8.965, 6.253, 17.49], [6.889, 9.163, 11.954], [2.726, 9.658, 19.474], [9.126, 3.327, 14.247], [0.667, 0.908, 17.527], [4.211, 1.418, 16.224], [9.655, 3.764, 21.486], [6.096, 7.609, 12.361], [7.264, 1.085, 13.026], [4.395, 7.986, 21.415], [8.172, 9.9, 16.573], [1.171, 5.993, 18.239], [1.936, 1.757, 12.859], [3.237, 2.542, 15.035], [4.161, 8.277, 15.971], [1.104, 10.131, 16.362], [0.317, 4.494, 16.138], [1.723, 7.171, 13.03], [1.435, 5.693, 11.752], [8.375, 0.522, 15.322], [9.922, 0.078, 19.944], [8.346, 3.308, 17.095], [7.826, 0.734, 17.933], [8.181, 10.111, 21.78], [3.537, 9.072, 17.904], [4.699, 1.56, 19.456], [1.237, 10.143, 11.528], [10.499, 7.582, 17.834], [6.8, 7.806, 20.448], [10.15, 4.734, 14.475], [2.899, 0.087, 16.291]]}, "structure_after_r2SCAN": {"cell_angstrom": [10.5, 10.5, 31.0], "elements": "O O Si O Si O O O O O Si Si O O O O O O O Si O O Si O O O O O Si O O O O Si O Si O Si O O Si O O O Si O O O Si O Si Si Si Si Si O O O O O O O O O Si Si Si Si O Si O Si Hf O O O Hf Hf O O O O O O Hf Hf O O O O O O O O O O O O O O O Hf Hf O O Hf Hf O O Hf Hf O O O Hf O O Hf Hf Hf O Hf O O O O O Hf O O Hf Hf O Hf O O O O Hf Hf O O Hf Hf O O O Sn Sn O O O O O Ti Sn Ti O O Ti O O O O Ti O O Sn O O O O O Ti Sn O Sn O Ti O", "tags": "000100110111100000111011001101010000010101100100101111111100111110000000112212212121222121111221222222112111122221221122112121122211211112121112111111111111111111111111111111111111", "positions_angstrom": [[3.497, 2.172, 6.507], [4.709, 10.22, 8.834], [0.591, 2.062, 8.869], [7.417, 2.576, 9.55], [2.102, 1.363, 6.517], [1.678, 7.81, 5.409], [0.838, 2.098, 10.457], [3.245, 1.14, 10.603], [9.574, 1.588, 8.525], [8.434, 0.507, 10.789], [6.962, 4.052, 9.99], [7.947, 6.609, 16.036], [5.775, 4.232, 11.092], [1.025, 2.388, 5.852], [9.637, 4.157, 6.6], [4.038, 8.484, 6.061], [7.383, 0.137, 8.476], [5.687, 0.768, 6.667], [4.949, 7.538, 10.933], [5.232, 4.31, 12.629], [7.339, 6.334, 12.617], [10.448, 8.305, 9.142], [4.626, 1.01, 9.82], [8.266, 4.633, 10.759], [1.365, 6.654, 7.79], [8.922, 6.267, 8.221], [8.727, 7.182, 10.709], [2.384, 7.945, 10.056], [2.509, 8.99, 6.167], [0.548, 9.846, 14.502], [2.26, 10.498, 5.642], [5.515, 8.185, 13.998], [4.19, 7.248, 8.438], [8.236, 1.189, 9.344], [9.948, 6.637, 5.874], [6.011, 10.142, 7.808], [7.526, 5.428, 6.18], [3.738, 7.014, 9.998], [5.747, 3.474, 6.582], [1.546, 4.338, 13.366], [4.978, 2.168, 7.122], [8.965, 6.139, 14.878], [0.356, 5.866, 10.069], [4.911, 2.234, 8.765], [9.001, 5.64, 6.729], [3.859, 3.452, 12.588], [5.216, 6.1, 6.542], [1.629, 1.094, 8.066], [1.819, 1.163, 11.343], [0.963, 3.523, 8.229], [2.622, 3.059, 13.528], [9.729, 6.881, 9.475], [4.49, 9.332, 14.617], [7.169, 2.286, 17.472], [8.594, 5.9, 11.701], [4.845, 5.79, 13.272], [6.239, 3.661, 13.699], [3.418, 9.59, 13.461], [6.573, 4.87, 8.635], [2.074, 9.091, 7.72], [3.163, 5.626, 10.665], [5.773, 0.831, 10.93], [6.064, 5.008, 19.512], [5.166, 0.222, 15.077], [7.094, 0.278, 11.688], [6.244, 4.941, 7.028], [4.938, 7.596, 7.07], [1.471, 7.997, 8.715], [6.199, 8.6, 7.342], [1.042, 6.544, 6.191], [1.518, 5.007, 5.907], [0.704, 3.779, 6.627], [9.864, 4.252, 17.84], [4.74, 2.714, 21.008], [6.337, 6.437, 23.596], [9.837, 3.914, 23.406], [2.828, 9.287, 21.277], [8.087, 5.321, 23.888], [8.083, 9.201, 25.342], [6.542, 2.536, 18.959], [6.337, 3.912, 23.404], [4.171, 7.569, 18.451], [2.837, 6.436, 23.598], [4.651, 5.172, 21.75], [4.586, 5.322, 23.888], [1.085, 0.074, 23.874], [8.09, 6.762, 25.408], [6.19, 0.266, 20.0], [9.836, 1.193, 23.588], [1.09, 10.374, 21.745], [7.933, 2.475, 21.381], [0.831, 2.709, 21.128], [9.984, 5.052, 19.799], [4.584, 9.202, 25.346], [4.587, 6.761, 25.411], [2.738, 1.83, 19.967], [6.334, 9.165, 23.392], [4.585, 3.948, 25.357], [9.837, 6.439, 23.586], [4.584, 1.506, 25.403], [9.837, 9.168, 23.39], [6.337, 7.911, 24.979], [4.836, 6.442, 15.208], [4.447, 10.414, 21.793], [2.837, 9.162, 23.392], [6.337, 3.99, 21.196], [10.104, 9.147, 21.196], [9.439, 2.585, 19.286], [6.138, 2.208, 16.229], [1.085, 5.322, 23.887], [9.837, 7.909, 24.973], [1.087, 3.948, 25.359], [1.086, 1.505, 25.405], [7.533, 8.186, 16.069], [2.837, 7.911, 24.979], [2.836, 1.188, 23.587], [2.869, 4.956, 19.671], [8.074, 1.049, 19.963], [9.836, 2.655, 24.986], [6.336, 2.654, 24.984], [1.128, 3.313, 18.208], [0.807, 1.546, 19.268], [8.085, 3.948, 25.36], [10.164, 7.79, 19.62], [2.835, 3.912, 23.403], [1.641, 8.573, 17.086], [4.602, 0.192, 17.815], [4.585, 0.072, 23.872], [1.082, 6.76, 25.408], [6.336, 1.189, 23.59], [1.106, 6.212, 20.181], [2.802, 3.571, 21.263], [8.086, 1.506, 25.407], [2.701, 4.408, 17.643], [1.342, 7.837, 21.375], [1.255, 5.082, 21.794], [3.908, 2.752, 17.684], [1.085, 9.2, 25.345], [7.455, 2.335, 14.474], [8.086, 0.075, 23.873], [3.507, 5.41, 16.162], [8.083, 5.038, 21.787], [6.144, 9.254, 21.31], [2.836, 2.654, 24.982], [9.963, 5.565, 12.531], [6.516, 5.854, 16.019], [9.756, 9.253, 16.89], [1.58, 9.124, 13.024], [5.111, 6.611, 19.981], [8.915, 6.269, 17.383], [6.951, 9.192, 11.984], [2.602, 9.669, 19.307], [9.133, 3.339, 14.149], [0.542, 0.972, 17.369], [4.142, 1.447, 16.137], [9.602, 3.732, 21.297], [6.111, 7.648, 12.308], [7.238, 1.16, 12.993], [4.346, 7.954, 21.228], [8.102, 9.915, 16.461], [1.14, 6.01, 18.076], [1.913, 1.773, 12.842], [3.152, 2.63, 15.018], [4.088, 8.332, 15.877], [1.006, 10.19, 16.231], [0.342, 4.501, 16.042], [1.65, 7.204, 12.984], [1.433, 5.713, 11.712], [8.359, 0.556, 15.243], [9.887, 0.078, 19.797], [8.302, 3.304, 16.95], [7.783, 0.757, 17.821], [8.14, 10.047, 21.601], [3.448, 9.084, 17.761], [4.662, 1.545, 19.327], [1.188, 10.183, 11.457], [10.461, 7.59, 17.674], [6.722, 7.783, 20.204], [10.134, 4.753, 14.387], [2.799, 0.155, 16.174]]}, "run_times": ["melt and quench of 2 cells with the learned potential PET-MAD, 64 runs (180 atoms): 2,502 to 6,397 s each on 4 vCPUs (AMD EPYC, Intel Xeon).", "r²SCAN relaxation, 127 runs (180 atoms): 124 to 801 s each on 16 vCPUs (AMD EPYC, Intel Xeon).", "HSE06 single point, 4 runs (180 atoms): 538 to 1,555 s each on 16 vCPUs (AMD EPYC, Intel Xeon)."]}